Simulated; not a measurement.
{"formula": "NbTeS4", "space_group": "P-1", "property": "effective masses", "method": {"name": "r²SCAN+rVV10 without spin–orbit coupling or phonons, as the bare bands' conductivity masses, averaged over each edge's carriers at 300 K", "program": "The DFT code and BoltzTraP2 26.3.1"}, "notes": ["A carrier's mass is the harmonic mean over directions.", "The distance to the next band is the least at one k-point, among the states within 0.1 eV of the edge.", "Spin–orbit coupling on its heavy atoms can change the masses markedly.", "Coordinates of k are in the reciprocal axes of the conventional cell."], "caution": "Some of these results are doubtful; see the notes after them.", "values": {"electron_mass_mₑ": 0.91, "electron_masses_by_direction_mₑ": {"at 10° from [111]": 0.43, "at 14° from [1−11]": 1.6, "at 16° from [10−1]": 2.8}, "electron_mass_within_layers_mₑ": 0.74, "electron_density_of_states_mass_mₑ": 1.3, "effective_density_of_conduction_states_at_300_K_per_cm3": 3.7e+19, "conduction_bottom_at": "zone-boundary point k = (0, 0.5, 0)", "distance_to_the_next_conduction_band_eV": 0.6, "hole_mass_mₑ": 1.8, "hole_masses_by_direction_mₑ": {"at 19° from a": 0.82, "at 14° from c": 3.3, "at 12° from the normal to the ac plane": 8.4}, "hole_mass_within_layers_mₑ": 1.5, "hole_density_of_states_mass_mₑ": 3.6, "effective_density_of_valence_states_at_300_K_per_cm3": 1.7e+20, "valence_top_at": "near k = (0.46, −0.19, 0.05)", "distance_to_the_next_valence_band_eV": 0.23}, "structure": {"cell": {"a": 6.283, "b": 6.405, "c": 8.461, "alpha": 103.22, "beta": 116.81, "gamma": 95.66}, "sites": [["Nb", "2i", 0.2224, 0.4994, 0.5], ["Te", "2i", 0.305, 0.8203, 0.956], ["S", "2i", 0.1452, 0.4172, 0.7544], ["S", "2i", 0.1206, 0.8481, 0.6401], ["S", "2i", 0.3284, 0.4001, 0.2348], ["S", "2i", 0.4524, 0.7266, 0.3848]], "relaxed_in": "r²SCAN+rVV10", "starting_structure": "a calculated one from the Alexandria database"}, "ground_state": {"method": "r²SCAN+rVV10", "program": "dft", "energy_above_hull_meV_per_atom": 80, "magnetic_order": "none"}, "notes_on_the_results": {"notes": ["The gap of these bands, 0.49 eV, is well under HSE06's with spin–orbit coupling, 1.06, so their edges may be other states than the real ones, or have other shapes.", "The remaining notes are on the crystal's structure and ground state.", "The crystal's relaxation moved far from the starting structure.", "In r²SCAN+rVV10, a gap as narrow as this crystal's is often half the real one, or less."], "on_the_method": {"known_error": "These bands' gap is far from HSE06's, which our tests don't cover, and a light band's mass can then be off by a factor of two or more."}}, "run_times": {"this_property": ["r²SCAN+rVV10 single point with band energies, 6 runs (12 atoms, 96 k-points): from 7 s (bands at 1 k-point) to 15 s (bands at 269 k-points) on 16 vCPUs (AMD EPYC), summing to 70 s.", "BoltzTraP2, band interpolation and Boltzmann transport (12 atoms, 3 bands, 621 irreducible k-points): 12 s on 4 vCPUs (AMD EPYC).", "Together these used 19 vCPU-minutes."]}}